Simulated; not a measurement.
{"formula": "Zn3CoFe8O16", "space_group": "P-4m2", "property": "piezoelectric response", "method": {"name": "r²SCAN+U (U = 2.3 eV on Co and 2.5 eV on Fe), from the Berry phases and stresses of strained cells, the Born charges and the vibrations at Γ, at 0 K, with those charges from Berry phases, and with the electronic permittivity in HSE06, in its magnetic order", "program": "dft", "known_error": "In our tests of r²SCAN on three crystals like wurtzite, d₃₃ was 2 to 20% from the measured one, and a soft crystal's coefficients, or those whose electrons' and atoms' parts largely cancel, can be much further off; none of those tests was on a magnet."}, "notes": ["Perturbation theory here doesn't take r²SCAN with spin, so the electronic permittivity, on which k² and g rest in part, is HSE06's. In our tests HSE06's electronic permittivity was 5% below the measured one in MnO, and 7 to 25% below PBEsol+U's in four oxides.", "But for a few atoms, the crystal's cell is nearly 2 copies of a smaller one. The smaller cell's bands and phonon branches are folded into this one's zone, so a gap may be direct, or a state or mode lie at Γ, only by that folding.", "The coefficients are the independent ones of one domain, in Voigt's notation, with x along a and y in the plane of a and b. e is for a held strain, and d for a free crystal. Both change sign in the inverted crystal.", "The remaining notes are on the crystal's structure and ground state.", "In our tests on oxides, the gap in r²SCAN with a U missed measured ones by 0.5 eV on average, and was about as often too wide as too narrow.", "r²SCAN+U can choose the wrong magnetic order, or give one to a crystal that really has none."], "caution": "Some of these results are doubtful; see the notes after them.", "structure": {"cell": {"a": 5.973, "c": 8.458}, "sites": [["Zn", "1a", 0, 0, 0], ["Zn", "2g", 0, 0.5, 0.2492], ["Co", "1c", 0.5, 0.5, 0.5], ["Fe", "4j", 0.2502, 0, 0.375], ["Fe", "4k", 0.2499, 0.5, 0.8746], ["O", "4j", 0.2309, 0, 0.6152], ["O", "4j", 0.2695, 0, 0.1349], ["O", "4k", 0.2305, 0.5, 0.6349], ["O", "4k", 0.27, 0.5, 0.1142]], "relaxed_in": "r²SCAN+U (U = 2.3 eV on Co and 2.5 eV on Fe)", "starting_structure": "a calculated one from the Materials Project"}, "values": {"largest_longitudinal_e_C_per_m2": 0.01, "largest_longitudinal_d_pC_per_N": 0.1, "largest_shear_d_pC_per_N": 0.2, "size_of_hydrostatic_d_pC_per_N": 0.0, "largest_longitudinal_g_mV_m_per_N": 0.6, "largest_thickness_coupling_k2_percent": 0.0, "largest_shear_thickness_coupling_k2_percent": 0.0, "largest_clamped_film_e31f_C_per_m2": 0.02, "largest_harvesting_figure_GPa": 0.0, "e_C_per_m2": {"e15": 0.01, "e31": 0.02}, "d_pC_per_N": {"d15": 0.1, "d31": 0.1}, "elastic_constants_GPa": {"C11": 297, "C12": 106, "C13": 150, "C33": 255, "C44": 94.5, "C66": 51.5}}, "ground_state": {"method": "r²SCAN+U", "program": "dft", "energy_above_hull_meV_per_atom": 3, "magnetic_order": "antiferromagnetic"}, "notes_on_the_results": {"notes": ["The longitudinal e is largest in size along (x, y, z) = (0.82, 0.00, 0.58), at +0.01 C/m². Of that, −0.01 comes from the electrons with the atoms held, and +0.02 from the atoms' shifts.", "A plate's most nearly longitudinal thickness vibration has a coupling k² of under 0.1%, however the plate is cut. A shear thickness vibration's k² is under 0.1% in any cut.", "In a film that its substrate holds in the plane, the transverse coefficient e₃₁,f, which is the charge on its faces for a stretch in the plane, is up to 0.02 C/m² in size, with the film's normal along c. The harvesting figure e₃₁,f²/ε is under 0.1 GPa.", "In size, the largest longitudinal d is 0.1 pC/N, along (x, y, z) = (0.82, 0.00, 0.58). The largest voltage coefficient g of a plate with electrodes on its faces, which is d over the free crystal's permittivity, both along its normal, is 0.6 mV m/N, along (x, y, z) = (0.82, 0.00, 0.58). The largest shear coefficient of any cut is 0.2 pC/N in size, with the field along c, and the shear in the plane normal to the field. The crystal isn't polar, so an equal pressure on all sides gives no polarisation.", "No total e here reaches 0.1 C/m², and two programs' values can differ by 0.02 C/m², so e and the figures that follow from it are rough.", "For comparison, the crystal was relaxed again and calculated wholly in PBEsol, with a U of 3.32 eV on Co and 3.5 eV on Fe. Its volume there is 0.5% smaller. Its gap on the k-mesh is then 0.65 eV. That gives a largest longitudinal e of 0.00 C/m² and d of 0.0 pC/N. That relaxation, and any run in PBEsol with phonons or Berry phases, count in this record's times, but not in its values."]}, "run_times": {"this_property": ["r²SCAN+U finite-difference Γ-point phonons with their ground state (56 atoms, 36 k-points, spin-polarised): 32 min on 16 vCPUs (AMD EPYC).", "r²SCAN+U single point with Berry-phase polarisation, 37 runs (56 atoms, spin-polarised): from 59 s to 8.1 min (both of those: 147 k-points) on 16 vCPUs (AMD EPYC), summing to 2.8 h.", "HSE06 single point (56 atoms, 16 k-points, spin-polarised): 34 min on 16 vCPUs (AMD EPYC).", "HSE06 DFPT permittivity and Born charges with their ground state (56 atoms, 16 k-points, further k-points of its own for the field's response, spin-polarised): 24 min on 32 vCPUs (AMD EPYC).", "PBEsol+U single point, 2 runs (56 atoms, 16 k-points, spin-polarised): 33 to 49 s each on 4 vCPUs (Intel Xeon 6975P-C).", "PBEsol+U single point, 2 runs (56 atoms, spin-polarised): 30 s (100 k-points) and 41 s (128 k-points) on 16 vCPUs (AMD EPYC).", "PBEsol+U search for the lowest filling of the orbitals (56 atoms, 9 k-points, spin-polarised, light settings): 6 s on one H100 GPU.", "PBEsol+U relaxation (56 atoms, 32 k-points, spin-polarised, 5 steps): 31 s on 16 vCPUs (AMD EPYC).", "PBEsol+U single point with band energies (56 atoms, 100 k-points, bands at 42 k-points, spin-polarised): 1.8 min on 16 vCPUs (AMD EPYC).", "PBEsol+U single point with band energies (56 atoms, 100 k-points, bands at 6 k-points, spin-polarised): 5 s on one H100 GPU.", "PBEsol+U DFPT Γ-point phonons, permittivity and Born charges with their ground state (56 atoms, 100 k-points, further k-points of its own for the field's response, spin-polarised): 35 min on 16 vCPUs (AMD EPYC).", "PBEsol+U single point with Berry-phase polarisation, 5 runs (56 atoms, 192 k-points, spin-polarised): 99 s to 3.4 min each on 16 vCPUs (AMD EPYC), summing to 12 min.", "Together these used 89 vCPU-hours and 11 s of an H100."]}}